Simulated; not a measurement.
{"formula": "ReO3F", "space_group": "P2/c", "property": "relaxed structure and formation energy", "method": {"name": "r²SCAN+rVV10", "program": "our DFT code", "known_error": "On crystals of molecules or chains in our tests, it missed measured formation enthalpies by 0.07 eV per atom and volumes by 3% on average. Its competing phases and elements may have used one too. Put on one zero, their energies agreed within 0.13 meV per atom in nine of ten, but about one magnetic run in fifty ended in another state."}, "notes": ["A learned potential took the relaxation's first steps, and DFT finished it. No distortion of lower symmetry was looked for, except any that an order of spins or orbitals brings, so the crystal may be unstable against one.", "The values with spin–orbit coupling rest on a further run, with no atom moved. All the others leave it out. In our tests on six compounds, our DFT code and VASP differed by 0.01 eV per atom on average in the coupling's effect on the formation energy.", "The hull is built from a list of measured and predicted phases of these elements, in the same method. Most of those were relaxed by a learned potential and then loosely by DFT, which in a few left the potential's cell as it was.", "In our tests the cohesive energies of 22 transition metals missed by 0.4 eV per atom on average, and a compound carries its elements' errors in proportion.", "A label such as Re1 counts that element's sites, in the structure's order.", "The formation energy is relative to hcp Re, O₂ molecules and F₂ molecules.", "The gap in r²SCAN+rVV10 is typically 20 to 30% too narrow, by our tests."], "values": {"formation_energy_eV_per_atom": -1.863, "energy_above_hull_meV_per_atom": 0, "cohesive_energy_eV_per_atom": 5.35, "band_gap_eV": 3.44, "gap_is_direct": false, "least_direct_gap_eV": 3.48, "density_g_per_cm3": 6.22, "volume_Å3_per_atom": 13.51, "magnetic_order": "none", "formation_energy_with_spin_orbit_eV_per_atom": -1.846, "band_gap_with_spin_orbit_eV": 3.39, "least_direct_gap_with_spin_orbit_eV": 3.43, "dimensions_of_bonding": 1, "is_polar": false, "nearest_neighbours_Å": {"Re–O": 1.68, "Re–F": 2.14}, "neighbours": {"Re1 and Re2": "4 O (2 at 1.68 and 2 at 1.89 Å, the nearest two 104° apart) and 2 F at 2.14 Å [ReO₄F₂ octahedron, uneven bonds, angles 72 to 104°]", "O1 and O3": "2 Re at 1.89 Å (117 to 118° apart)", "O2, O4 and O5": "1 Re at 1.68 Å", "F1 and F2": "2 Re at 2.14 Å (98° apart)"}, "shortest_distances_of_other_pairs_Å": {"Re–Re": 3.23}, "lowest_mixture_of_other_formulas": [{"formula": "Re2O7", "space_group": "P2_12_12_1", "share_of_atoms": 0.6, "formation_energy_eV_per_atom": -1.647, "structure_is_from": "the Materials Project"}, {"formula": "ReO2F3", "space_group": "P2_1/c", "share_of_atoms": 0.4, "formation_energy_eV_per_atom": -2.163, "structure_is_from": "the Materials Project"}], "energy_above_that_mixture_meV_per_atom": -10}, "structure": {"cell": {"a": 6.741, "b": 5.906, "c": 10.182, "beta": 90.05}, "sites": [["Re", "2e", 0, 0.0553, 0.25], ["Re", "4g", 0.3344, 0.2834, 0.8644], ["O", "2f", 0.5, 0.5507, 0.25], ["O", "4g", 0.1494, 0.2298, 0.1652], ["O", "4g", 0.1655, 0.032, 0.8908], ["O", "4g", 0.1881, 0.4993, 0.9107], ["O", "4g", 0.485, 0.2412, 0.9937], ["F", "2f", 0.5, 0.9553, 0.25], ["F", "4g", 0.1669, 0.234, 0.6877]], "relaxed_in": "r²SCAN+rVV10", "before_relaxation": {"source": "a calculated one from the Materials Project", "space_group": "P2/c", "cell": {"a": 6.81, "b": 6.085, "c": 10.475, "beta": 90.25}, "sites": [["Re", "2e", 0, 0.048, 0.25], ["Re", "4g", 0.3345, 0.2839, 0.8617], ["O", "2f", 0.5, 0.5549, 0.25], ["O", "4g", 0.1468, 0.2191, 0.1656], ["O", "4g", 0.1669, 0.0377, 0.8872], ["O", "4g", 0.1889, 0.4964, 0.9058], ["O", "4g", 0.4835, 0.2432, 0.9897], ["F", "2f", 0.5, 0.9492, 0.25], ["F", "4g", 0.1663, 0.2346, 0.6887]]}}, "notes_on_the_results": {"notes": ["Through its 4 O and 2 F, each Re shares edges with 2 Re.", "The strongest bonds, judged by their lengths, form chains, and the shortest contact between those is O–O at 2.85 Å.", "Another structure of this formula, one built by analogy in space group P2_1/c, lies 20 meV per atom above the crystal.", "No moments survive from a start with parallel spins.", "The band gap is indirect, from a point near k = (0, 0.17, 0) to the zone-boundary point k = (0.5, 0, 0). The least direct gap lies at the zone-boundary point k = (0.5, 0, 0). Here k is in the reciprocal axes of the conventional cell."]}, "run_times": {"relaxation_and_ground_state": ["The learned potential PET-MAD, first guess at the structure, which DFT may not use (30 atoms): 13 s on 4 vCPUs (Intel Xeon).", "Our DFT code, r²SCAN+rVV10 single point (30 atoms, 24 k-points, spin-polarised): 12 s on 16 vCPUs (AMD EPYC).", "Our DFT code, r²SCAN+rVV10 single point (30 atoms, 18 k-points): 14 s on 4 vCPUs (AMD EPYC).", "Our DFT code, r²SCAN+rVV10 relaxation, 2 runs (30 atoms): 19 s (24 k-points, 9 steps) and 21 s (96 k-points, 2 steps) on 16 vCPUs (AMD EPYC).", "Our DFT code, r²SCAN+rVV10 single point with band energies, 3 runs (30 atoms, 24 k-points): from 7 s (bands at 19 k-points) to 13 s (bands at 62 k-points) on 16 vCPUs (AMD EPYC), summing to 32 s.", "Our DFT code, r²SCAN+rVV10+SOC single point with band energies (30 atoms, 18 k-points, bands at 15 k-points): 22 s on 16 vCPUs (AMD EPYC).", "Together these used 30 vCPU-minutes."]}}